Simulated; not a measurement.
{"formula": "La3Ni8Rh", "space_group": "R-3m", "property": "orbital make-up of the electronic states", "method": {"name": "r²SCAN, with Löwdin's projections of the states", "program": "our DFT code", "known_error": "In our tests on 61 crystals, our DFT code and VASP agreed within 0.05 eV on a centre and 1 point on a share nine times in ten, but another choice of orbitals often changes a share by 10 to 60% of itself, and typically moves a centre by 0.1 eV, or by 0.3 for an early metal's d and 0.7 for a metal's p."}, "notes": ["Our DFT code projects the states on free atoms' orbitals, made orthogonal by Löwdin's method, and our own script averages over energy, so counts and shares are approximate.", "A shell's centre is the mean energy of the middle 80% of its filled states, over all its element's atoms, and its marks are the means around their 10% and 90% points. Its count includes its share of the bonds, so a formally empty shell has one too.", "Energies are from the Fermi level, and states are counted down to −12 eV, or −17 for La 5d. A shell may have gaps between its marks, so its centre is a mean and needn't be a level. Weight in a distant band can pull a mark far out, and the centre too.", "Densities of states are of both spins, and are converged to about 5%, except beside narrow peaks and in dips. Those at the Fermi level are averaged over about 0.1 eV, so beside a steep edge they take in its tail.", "The rest of the states lies in shells that aren't named, such as most elements' outer s, or in no orbital, as between the atoms. Most metals' empty p shells aren't projected on, so their neighbours' counts and shares take in part of that weight.", "The d shell of La is wide enough to take in part of the neighbours' states, so its weight in the filled states and at the Fermi level can be too high.", "The f shell of La is empty in the free atom, so its count is mixed in from other states, and its weight in the filled states and at the Fermi level depends much on the projection."], "caution": "The crystal's structure or ground state is in some doubt; see the notes after the results.", "structure": {"cell": {"a": 5.022, "c": 25.409}, "sites": [["La", "3a", 0, 0, 0], ["La", "6c", 0, 0, 0.1374], ["Ni", "6c", 0, 0, 0.333], ["Ni", "18h", 0.1659, 0.8341, 0.256], ["Rh", "3b", 0, 0, 0.5]], "relaxed_in": "r²SCAN", "starting_structure": "a calculated one from the Open Quantum Materials Database"}, "values": {"filled_shells": {"La 5d": {"electrons_per_atom": 2.5, "centre_eV": -2.85, "lower_mark_eV": -4.9, "upper_mark_eV": -0.9}, "La 4f": {"electrons_per_atom": 0.3, "centre_eV": -1.92, "lower_mark_eV": -3.5, "upper_mark_eV": -0.6}, "Ni 3d": {"electrons_per_atom": 8.8, "centre_eV": -1.88, "lower_mark_eV": -3.3, "upper_mark_eV": -0.7}, "Rh 4d": {"electrons_per_atom": 8.3, "centre_eV": -2.59, "lower_mark_eV": -3.9, "upper_mark_eV": -1.0}}, "states_at_the_fermi_level_per_eV_per_atom": 0.58, "mean_states_per_eV_per_atom_in_ranges_from_the_fermi_level": {"−1.5 to 0 eV": 1.85, "−0.3 to 0 eV": 0.59, "0 to 0.3 eV": 0.78, "0 to 1.5 eV": 0.7}, "shares_at_the_fermi_level_percent": {"Ni 3d": 65, "La 5d": 13, "Rh 4d": 5, "La 4f": 2, "the rest": 16}, "states_at_the_fermi_level_per_eV_per_atom_of_its_element": {"La 5d": 0.3, "La 4f": 0.039, "Ni 3d": 0.56, "Rh 4d": 0.32}}, "ground_state": {"method": "r²SCAN", "program": "our DFT code", "energy_above_hull_meV_per_atom": 16, "magnetic_order": "ferromagnetic", "kind_of_order_is_decided_in_this_method": false}, "notes_on_the_results": {"notes": ["Within 1.5 eV of the Fermi level the density of states, per eV and atom and averaged over about 0.1 eV, is highest (2.94) at −1.15 eV. Within 1.5 eV of the Fermi level it is lowest (0.46) at +0.50 eV.", "The remaining notes are on the crystal's structure and ground state.", "The magnetic order is undecided, since the lowest states are too close to rank with confidence. DFT often gives a metal weak moments that the real one lacks, so this one's may not be real."]}, "run_times": {"this_property": ["Our DFT code, r²SCAN single point with density of states (12 atoms, 8×8×8 k-mesh, 15×15×15 k-mesh for the density of states, spin-polarised): 1.9 min on 16 vCPUs (AMD EPYC)."]}}